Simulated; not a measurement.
{"step": "Si2H6* → 2 SiH3*", "covered_by": "Si*, 18 in the cell, or 11.8 a nm²", "face": "TaSi₂(10-12)", "about": "Part of a network of reactions for the thermal atomic layer deposition of TaSi2 on itself. The slab was cut from the crystal at rev-vdW-DF2's lattice (a = 4.800, c = 6.586 Å), and is 7.6 Å thick, with its lowest 52% of atoms held and Si outermost. In rev-vdW-DF2 it had the lowest surface energy of 24 endings of 6 low-index faces that aren't polar, each in its smallest cell, at chemical potentials midway between those of the film's equilibria with its two neighbouring solids. In rev-vdW-DF2's tests of this slab with Cl, CO and an adatom, a finer k-mesh than the energies' moved an energy of adsorption by up to 0.009 eV (0.6%), a wider cell (where the site was the same) by 0.01 eV (0.7%), and more held layers by 0.06 eV (3.8%), where the percentages are of those energies' mean size.", "method": "Plane-wave PAW DFT in our DFT code. rev-vdW-DF2 made the structures and vibrations, from starts that learned potentials proposed, and r²SCAN+rVV10, optB88-vdW and RPBE are single points on those structures. optB88-vdW is close kin to rev-vdW-DF2, so their agreement shows little. RPBE has no dispersion, so it binds large fragments too weakly, to the slab and to each other. A star marks what is adsorbed. Energies are electronic, with no zero-point energy unless they say so. PET-MAD ran with D3 dispersion. The slab is Ta27Si60, with its lowest 45 atoms held, in a cell of 1.53 nm² by 27.5 Å, with a dipole correction. Its k-mesh is 2×2 shifted for structures and 3×3 shifted for energies, which are extrapolated from a Gaussian smearing of 0.2 eV. Each energy had a search for lower electronic states. rev-vdW-DF2's also tested for a magnet, and the other methods have spin only where it found one. In a bond or a structure the slab's atoms are marked (s) and the layer's (l), and z is from the slab's highest atom under the layer alone. Atoms count as bonded within 1.22 times the sum of their covalent radii plus 0.1 Å, and hollows of different stacking aren't told apart. Wavenumbers are with the slab held still, so by the reduced mass the stretch of a bond to one of its atoms is too low, by up to about half where that atom is much the lighter. The layer is held still too, so the stretch of a heavy atom's bond to one of its light atoms can be several times too low. The layer serves as the surface. Its atoms stay near their places in the lowest arrangement found in which all touch the slab, and none of the slab's moves by over about 1.8 Å. Each energy is taken against that layer alone. Whatever the equation names is added to the whole layer. Whether such a layer would form, or last at a process's temperature, isn't tested here. Each reactant and product is at its lowest found, in a cell of its own with the whole layer. But Si2H6* was sought by landing the free molecule, so a lower form may lie behind a barrier. A path may pass through such a form, and the values still count from the given one.", "the_layer_alone_in_rev-vdW-DF2": {"copies_by_their_bonds": {"Si to 1 Si and 1 Ta": 5, "Si to 3 Si and 1 Ta": 4, "Si to 2 Si and 2 Ta": 4, "Si to 1 Si": 2, "Si to 4 Si and 2 Ta": 1, "Si to 1 Si and 2 Ta": 1, "no bond to the slab": 1}, "contacts_of_bonding_length_between_copies": {"Si–Si": 20}, "it_rebuilds_the_face": "It moves atoms of the slab by up to about 1.6 Å."}, "search": "The learned potential PET-MAD began 18 scans and 40 guesses with the bonds half made, and refined the lowest. DFT tried 3 of its lowest paths, and a lower one may exist. Moves between sites are taken to be faster than the step.", "known_errors": ["Against 15 barriers of small molecules on Ru, Rh, Ir and NiAl, derived from measurements (three are those of functionals that match molecular beams, one of them RPBE), the mean absolute error was 0.41 eV (46% of the mean size) in rev-vdW-DF2, 0.50 (55%) in r²SCAN+rVV10, 0.35 (39%) in optB88-vdW and 0.16 (18%) in RPBE. On average rev-vdW-DF2 put the 7 from the gas 0.56 eV (77%) too low, the 5 splittings on the surface 0.29 eV (31%) too low and the 3 recombinations 0.28 eV (22%) too high. In rev-vdW-DF2, 29 differences between them of over 0.2 eV (0.87 on average) were 58% off, and 86% had the right sign. So rev-vdW-DF2 missed our pass mark (0.2 eV and 25%, with differences under 50% off and 85% right in sign). RPBE met it. Trends between faces are barely tested. No measured case had a halogen, a precursor or a large ligand, or was on Mo or a silicide.", "That check is of clean faces. Among spectators only two values were checked, water's binding among O on Ru and CO's barrier to burning among O on Rh (with 0.44 of a layer, against the measured 0.5), and the mean absolute error was 0.18 eV (20% of the mean size) in rev-vdW-DF2, 0.33 (37%) in r²SCAN+rVV10, 0.18 (21%) in optB88-vdW and 0.27 (30%) in RPBE. These are too few for a pass.", "A lower arrangement may exist. A fragment that is no step's reactant has seldom had such a start.", "Of 161 random states and tops on covered faces, a search twice as long from another seed found one lower by over 0.1 eV for 29 (18%), by 1.12 eV at most, and only a higher one for 25. It found one for 1 of the 2 that had none.", "In 14 random cases with no spin in the narrower cells, VASP's r²SCAN+rVV10 gave the saddles' heights over their two ends within 0.008 eV of this program's on average (1.0% of their mean size), and 0.04 eV at worst."], "outcome": "The top is a saddle that was converged on DFT's forces, with a negative curvature along its mode. DFT relaxations from its two sides gave the structures before and after it. Those could stop at 0.05 eV/Å, so either may be a shelf and no true minimum.", "top_above_the_reactants_eV": {"covered": {"rev-vdW-DF2": 0.96, "r²SCAN+rVV10": 1.0, "optB88-vdW": 1.13, "RPBE": 1.25, "range": "0.29 eV, 27% of their mean size (0.17 eV without RPBE)"}}, "top_above_the_free_molecule_eV": {"covered": {"rev-vdW-DF2": 0.49, "r²SCAN+rVV10": 0.54, "optB88-vdW": 0.57, "RPBE": 1.53, "range": "1.04 eV, 133% of their mean size (0.08 eV without RPBE)", "signs": "agree"}}, "top_above_the_products_eV": {"covered": {"rev-vdW-DF2": 2.25, "r²SCAN+rVV10": 2.64, "optB88-vdW": 2.39, "RPBE": 2.72, "range": "0.47 eV, 19% of their mean size (0.39 eV without RPBE)"}}, "reaction_energy_eV": {"covered": {"rev-vdW-DF2": -1.29, "r²SCAN+rVV10": -1.65, "optB88-vdW": -1.26, "RPBE": -1.47, "range": "0.39 eV, 28% of their mean size (0.39 eV without RPBE)", "signs": "agree"}, "clean": {"rev-vdW-DF2": -0.48, "r²SCAN+rVV10": -0.48, "optB88-vdW": -0.61, "RPBE": -0.42}}, "rates": {"about": "By transition-state theory, at kT/h over the highest in free energy of the top and the two sides, with no tunnelling, diffusion or count of equivalent paths. Where two fragments meet, a constant is per site, and is to be multiplied by both coverages. The adsorbate's atoms vibrate harmonically on a rigid slab, with imaginary modes and those under 50 cm⁻¹ raised to that, which understates the entropy of what is loosely bound. They leave out the layer's own vibrations and the entropy of its arrangements.", "°C": [200, 300, 400], "forward": {"rev-vdW-DF2_zero_point_change_to_the_top_eV": -0.05, "rev-vdW-DF2_prefactor_over_the_top_at_300_°C_per_s": "3.9e+11", "log10_rate_constant_per_s": {"rev-vdW-DF2": [1.8, 3.5, 4.8], "r²SCAN+rVV10": [1.5, 3.3, 4.5], "optB88-vdW": [0.1, 2.1, 3.5], "RPBE": [-1.2, 1.1, 2.6], "range": [3.0, 2.4, 2.2], "range_without_RPBE": [1.7, 1.4, 1.3]}}, "backward": {"rev-vdW-DF2_zero_point_change_to_the_top_eV": -0.05, "rev-vdW-DF2_prefactor_over_the_top_at_300_°C_per_s": "2.9e+11", "log10_rate_constant_per_s": {"rev-vdW-DF2": [-12.0, -7.9, -5.0], "r²SCAN+rVV10": [-16.2, -11.4, -8.0], "optB88-vdW": [-13.5, -9.2, -6.1], "RPBE": [-17.0, -12.0, -8.5], "range": [5.0, 4.1, 3.5], "range_without_RPBE": [4.2, 3.5, 3.0]}}, "from_the_gas": {"about": "Of an ideal gas that is trapped at every collision, and then either leaves or takes this step, on 15 sites a nm².", "collisions_per_site_and_s_at_10_Pa": [10000.0, 9300.0, 8600.0], "log10_chance_per_collision": {"rev-vdW-DF2": [-8.9, -7.9, -7.2], "r²SCAN+rVV10": [-9.5, -8.4, -7.6], "optB88-vdW": [-9.8, -8.7, -7.8], "RPBE": [-20.1, -17.1, -15.0], "range": [11.2, 9.2, 7.8], "range_without_RPBE": [0.9, 0.8, 0.6]}}}, "in_rev-vdW-DF2": {"apart": {"Si2H6*": "no bond to the slab", "SiH3*": "Si to 1 Si"}, "along_the_path": {"before": {"eV_against_the_top_on_the_structures_mesh": -0.87, "parting_Si1–Si5_Å": 2.35, "bonded": "no bond to the slab"}, "top": {"eV_against_the_top_on_the_structures_mesh": 0.0, "parting_Si1–Si5_Å": 2.58, "bonded": "Si to 1 Si (×2)"}, "after": {"eV_against_the_top_on_the_structures_mesh": -0.71, "parting_Si1–Si5_Å": 3.26, "bonded": "Si to 1 Si (×2)"}}, "at_the_top": {"bonds_to_the_slab_Å": {"Si1–Si(l)": [2.57], "Si5–Si(l)": [2.83]}, "own_bonds_Å": {"Si1–H2": 1.5, "Si1–H3": 1.51, "Si1–H4": 1.51, "Si1–Si5": 2.58, "Si5–H6": 1.5, "Si5–H7": 1.51, "Si5–H8": 1.49}, "bader_charge_e": 0.01, "bader_charges_e": {"Si1": 1.86, "H2": -0.64, "H3": -0.62, "H4": -0.62, "Si5": 1.92, "H6": -0.62, "H7": -0.64, "H8": -0.63}, "work_function_eV": {"the_layer_alone": 4.92, "with_it": 4.79}, "wavenumbers_cm-1": "171i 69 74 104 134 216 264 283 381 444 481 498 767 823 843 862 870 875 1969 1973 2062 2099 2120 2141", "structure_Å": "Si1 0.00 0.00 2.26; H2 0.94 -0.72 3.17; H3 -0.93 0.86 3.08; H4 0.82 0.98 1.44; Si5 -1.93 -1.69 2.45; H6 -1.25 -2.30 3.64; H7 -2.47 -2.84 1.63; H8 -3.06 -0.80 2.87; Si(l) -0.20 -1.55 0.22"}}, "notes": ["On the clean face's lowest proposed path DFT found no saddle, as it only falls towards the products, so there is no top to compare.", "Si2H6* is bound differently on the clean face (Si to 1 Si and 2 Ta; H to 1 Ta; Si to 1 Si and 1 Ta; H to 1 Si), so the two faces' values are of unlike states.", "Si2H6* is taken as it lands from the gas, with no full bond from its Si to the slab. A form with one may be much lower, and may be the one in which it lands on another face.", "In RPBE the reactant lies above the free molecule at this structure, so barriers and rates from that state mean little there."], "doubts": ["Some of these results are doubtful; see the notes after them."], "notes_on_the_results": {"doubts": ["On PET-MAD 13 of 40 starts of Si2H6* on the clean face broke up, so it may split as it lands. Its state is only the lowest that stayed whole."]}, "run_times": ["a search for a fragment's layers with the learned potential PET-MAD (120 atoms): 3,167 s on 16 vCPUs (AMD EPYC).", "anneals by molecular dynamics, and relaxations with a learned potential, and not DFT (105 atoms): 94 s on one shared H100.", "relaxations with a learned potential, and not DFT (105 atoms): 2 s on one shared H100.", "rev-vdW-DF2 relaxation of a slab in our DFT code, 5 runs (105 atoms): 73 to 184 s each on 16 vCPUs (AMD EPYC, Intel Xeon).", "rev-vdW-DF2 single point on a slab in our DFT code, with a search for lower electronic states, 4 runs (105 to 113 atoms): 32 to 733 s each on 16 vCPUs (AMD EPYC, Intel Xeon).", "a search for a fragment's poses with the learned potential PET-MAD (113 atoms): 355 s on 16 vCPUs (Intel Xeon).", "a search for a step's saddles with the learned potential PET-MAD (113 atoms): 2,481 s on 16 vCPUs (Intel Xeon).", "rev-vdW-DF2 search for a saddle and its ends in our DFT code, with the learned potential PET-MAD choosing the steps (113 atoms): 1,384 s on 16 vCPUs (Intel Xeon).", "r²SCAN+rVV10 single point on a slab in our DFT code, with a search for lower electronic states, 2 runs (105 to 113 atoms): 276 to 628 s each on 16 vCPUs (AMD EPYC, Intel Xeon).", "optB88-vdW single point on a slab in our DFT code, with a search for lower electronic states, 2 runs (105 to 113 atoms): 74 to 78 s each on 16 vCPUs (AMD EPYC).", "RPBE single point on a slab in our DFT code, with a search for lower electronic states, 2 runs (105 to 113 atoms): 62 to 79 s each on 16 vCPUs (AMD EPYC).", "rev-vdW-DF2 force constants of an adsorbate by finite differences in our DFT code, 2 runs (113 atoms): 526 to 1,161 s each on 16 vCPUs (AMD EPYC, Intel Xeon)."]}